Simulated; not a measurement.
{"formula": "SrZnSb2", "space_group": "I4/mmm", "property": "orbital make-up of the electronic states", "method": {"name": "r²SCAN+rVV10, with Löwdin's projections of the states", "program": "our DFT code", "known_error": "In our tests on 61 crystals, our DFT code and VASP agreed within 0.05 eV on a centre and 1 point on a share nine times in ten, but another choice of orbitals often changes a share by 10 to 60% of itself, and typically moves a centre by 0.1 eV, or by 0.3 for an early metal's d and 0.7 for a metal's p."}, "notes": ["Our DFT code projects the states on free atoms' orbitals, made orthogonal by Löwdin's method, and our own script averages over energy, so counts and shares are approximate.", "A shell's centre is the mean energy of the middle 80% of its filled states, over all its element's atoms, and its marks are the means around their 10% and 90% points. Its count includes its share of the bonds, so a formally empty shell has one too.", "In our tests against measurement (in arXiv:1505.05245 and arXiv:2007.11150), r²SCAN put the d states of Zn and Cd 1.6 to 3.2 eV too high.", "Energies are from the Fermi level, and states are counted down to −17 eV. A shell may have gaps between its marks, so its centre is a mean and needn't be a level. Weight in a distant band can pull a mark far out, and the centre too.", "Densities of states are of both spins, and are converged to about 5%, except beside narrow peaks and in dips. Those at the Fermi level are averaged over about 0.1 eV, so beside a steep edge they take in its tail.", "The rest of the states lies in shells that aren't named, such as most elements' outer s, or in no orbital, as between the atoms. Most metals' empty p shells aren't projected on, so their neighbours' counts and shares take in part of that weight.", "The empty d shell of Sr is projected on for the shares, and not for the counts.", "The d shell of Sr is wide enough to take in part of the neighbours' states, so its weight at the Fermi level can be too high.", "These states are calculated without spin–orbit coupling, which would split Sb 5p."], "structure": {"cell": {"a": 4.376, "c": 22.917}, "sites": [["Sr", "4e", 0, 0, 0.1151], ["Zn", "4d", 0, 0.5, 0.25], ["Sb", "4c", 0, 0.5, 0], ["Sb", "4e", 0, 0, 0.3223]], "relaxed_in": "r²SCAN+rVV10", "starting_structure": "a calculated one from the Alexandria database"}, "values": {"filled_shells": {"Zn 3d": {"electrons_per_atom": 10.0, "centre_eV": -7.94, "lower_mark_eV": -8.1, "upper_mark_eV": -7.7}, "Sb 5s": {"electrons_per_atom": 1.8, "centre_eV": -9.31, "lower_mark_eV": -10.9, "upper_mark_eV": -5.0}, "Sb 5p": {"electrons_per_atom": 4.2, "centre_eV": -2.63, "lower_mark_eV": -5.8, "upper_mark_eV": -0.9}}, "states_at_the_fermi_level_per_eV_per_atom": 0.13, "mean_states_per_eV_per_atom_in_ranges_from_the_fermi_level": {"−1.5 to 0 eV": 0.43, "−0.3 to 0 eV": 0.19, "0 to 0.3 eV": 0.075, "0 to 1.5 eV": 0.18}, "shares_at_the_fermi_level_percent": {"Sb 5p": 63, "Sr 4d": 25, "Sb 5s": 5, "the rest": 7}, "states_at_the_fermi_level_per_eV_per_atom_of_its_element": {"Sr 4d": 0.13, "Zn 3d": 0.001, "Sb 5s": 0.012, "Sb 5p": 0.16}}, "ground_state": {"method": "r²SCAN+rVV10", "program": "our DFT code", "energy_above_hull_meV_per_atom": 5, "magnetic_order": "none"}, "notes_on_the_results": {"notes": ["Within 1.5 eV of the Fermi level the density of states, per eV and atom and averaged over about 0.1 eV, is highest (0.83) at −1.40 eV. Within 1.5 eV of the Fermi level it is lowest (0.066) at +0.10 eV.", "The remaining notes are on the crystal's structure and ground state.", "The crystal lies 5 meV per atom above another structure of this formula, a measured one (COD 7221192) in space group Pnma."]}, "run_times": {"this_property": ["Our DFT code, r²SCAN+rVV10 single point with density of states, 2 runs (8 atoms, 8×8×8 k-mesh, 15×15×15 k-mesh for the density of states): 16 to 17 s each on 16 vCPUs (AMD EPYC).", "Of these, the runs added for the analysis of the shells (methods run: r²SCAN+rVV10) used 4.5 vCPU-minutes.", "Of these, the runs added for the analysis of the Fermi level (methods run: r²SCAN+rVV10) used 4.3 vCPU-minutes.", "A calculation may also rest on runs that weren't added for it."]}}